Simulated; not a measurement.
{"material": "amorphous Ta₂O₅ on 4H-SiC", "family": "amorphous insulators on GaN and silicon carbide", "design": {"channel": "4H-SiC", "host": "Ta", "guest": "Ta", "share": 0.1, "nitrogen": 0}, "what": "one cell of amorphous Ta₂O₅", "formula": "Ta28O70", "method": "Quenched from the melt with the learned potential PET-MAD, which also gave the vibrations, and relaxed with its cell in r²SCAN (our DFT code). The gap with vibrations is from one snapshot, so its difference from the gap at rest is noisy. A gap is at Γ. It passes over one filled level for every 20 anions, and up to as many empty ones that are spread over fewer than ten atoms. The optical permittivity is from r²SCAN in VASP.", "check_against_measurements": {"summary": "Barriers for holes were compared with 18 photoemission values from three groups, mostly of simple oxides on GaN. A change of insulator within one group's values was 0.63 eV off, against 1.03 eV for predicting no change, but among the metal oxides alone it was hardly better than predicting no change. Barriers for electrons failed the same check (1.6 eV off, no better than no change), and oxynitrides, the interface's own dipole and the other properties are unchecked.", "properties": {"barrier for holes": {"bar": "missed, with an error in a change of 0.63 eV, where 0.5 was allowed and predicting no change gives 1.03", "least_change_taken_as_resolved": "0.65 eV"}}, "failed": {"barrier for electrons": "an error in a change of 1.63 eV, against a bar of 0.50 and 1.60 for predicting no change"}}, "caveats": ["The hybrid's gaps of these glasses can miss those of real films by about 2 eV either way. Silica's is 9.9 eV against a measured 8.9 (Afanas'ev and Stesmans, 2000), and MgO's barriers on GaN are 2.3 eV for holes and 0.1 for electrons, against a measured 1.2 and 2.8 (Supardan and colleagues, 2019)."], "caution": "Some of these results are doubtful; see the notes after them.", "quench_ps": 13.8, "partly_crystallised": false, "density_g_cm3": 6.786, "optical_permittivity_zz": 3.899, "gap_ev": {"r2scan": 4.132, "hse06": 5.199, "dielectric_dependent_pbe0": 6.027, "dielectric_dependent_pbe0_with_vibrations": 5.788}, "cations": {"Ta": {"anions_around": 5.429, "median_bond_angstrom": 1.94}}, "largest_force_left_ev_angstrom": 0.049, "structure_from_learned_potential": {"lattice_angstrom": [[11.469, 0.0, 0.0], [0.0, 11.469, 0.0], [0.0, 0.0, 11.469]], "sites_fractional": [["Ta", 0.6365, 0.093, 0.4898], ["O", 0.927, 0.7567, 0.9072], ["O", 0.8952, 0.9089, 0.6946], ["O", 0.2524, 0.4626, 0.3097], ["Ta", 0.9928, 0.6726, 0.0301], ["Ta", 0.3986, 0.4728, 0.8204], ["O", 0.0803, 0.9914, 0.2492], ["Ta", 0.8398, 0.2369, 0.3105], ["O", 0.1121, 0.8239, 0.4389], ["O", 0.5986, 0.0578, 0.9571], ["O", 0.7907, 0.4354, 0.9381], ["Ta", 0.7583, 0.7746, 0.9426], ["O", 0.2606, 0.5424, 0.7326], ["O", 0.6933, 0.177, 0.3444], ["O", 0.4362, 0.369, 0.7078], ["Ta", 0.4364, 0.7793, 0.9638], ["Ta", 0.6202, 0.0112, 0.7968], ["O", 0.3076, 0.3823, 0.9184], ["Ta", 0.4412, 0.0959, 0.9956], ["O", 0.385, 0.6456, 0.8667], ["O", 0.0807, 0.2734, 0.9622], ["O", 0.5669, 0.2373, 0.5362], ["O", 0.9703, 0.1592, 0.3688], ["O", 0.8715, 0.8774, 0.2827], ["O", 0.8847, 0.3519, 0.2029], ["Ta", 0.2125, 0.6872, 0.7971], ["O", 0.0298, 0.0095, 0.5676], ["O", 0.8134, 0.8966, 0.0494], ["Ta", 0.0053, 0.8477, 0.5862], ["Ta", 0.6123, 0.5966, 0.3277], ["Ta", 0.7175, 0.4945, 0.8014], ["O", 0.2047, 0.028, 0.8069], ["O", 0.7573, 0.0966, 0.7678], ["O", 0.4928, 0.0471, 0.3976], ["Ta", 0.759, 0.806, 0.3851], ["Ta", 0.1467, 0.8307, 0.283], ["O", 0.3343, 0.9809, 0.5955], ["Ta", 0.9294, 0.3837, 0.5806], ["O", 0.6878, 0.3371, 0.1101], ["O", 0.8896, 0.7778, 0.4969], ["Ta", 0.2103, 0.3229, 0.0432], ["O", 0.2465, 0.0778, 0.4023], ["O", 0.7102, 0.879, 0.8262], ["O", 0.2736, 0.1604, 0.9903], ["O", 0.8639, 0.4632, 0.7059], ["O", 0.3719, 0.6908, 0.0882], ["Ta", 0.8136, 0.4673, 0.1006], ["O", 0.321, 0.7722, 0.674], ["O", 0.4051, 0.9376, 0.0271], ["O", 0.1798, 0.2363, 0.1891], ["O", 0.034, 0.7907, 0.1409], ["O", 0.5835, 0.4521, 0.4136], ["Ta", 0.8997, 0.0766, 0.6708], ["O", 0.2722, 0.8287, 0.8753], ["Ta", 0.2188, 0.4328, 0.4614], ["Ta", 0.3654, 0.9626, 0.4318], ["O", 0.4816, 0.5747, 0.595], ["O", 0.1241, 0.6414, 0.9295], ["O", 0.4979, 0.2665, 0.9548], ["O", 0.4711, 0.1643, 0.1503], ["O", 0.8155, 0.6457, 0.0557], ["O", 0.6805, 0.9294, 0.4417], ["O", 0.4379, 0.4387, 0.1423], ["O", 0.4324, 0.0741, 0.8149], ["O", 0.296, 0.8911, 0.2905], ["Ta", 0.1084, 0.1057, 0.9167], ["O", 0.4853, 0.8682, 0.8123], ["Ta", 0.1303, 0.1562, 0.324], ["Ta", 0.3731, 0.6807, 0.5489], ["O", 0.0681, 0.4597, 0.5477], ["Ta", 0.5282, 0.3941, 0.5593], ["O", 0.2459, 0.6028, 0.4917], ["Ta", 0.5309, 0.3118, 0.1029], ["O", 0.4283, 0.8063, 0.4605], ["O", 0.8612, 0.1095, 0.1819], ["O", 0.1479, 0.2856, 0.4223], ["Ta", 0.3407, 0.9442, 0.7561], ["O", 0.9772, 0.5162, 0.0862], ["O", 0.9873, 0.1107, 0.8135], ["O", 0.5605, 0.4899, 0.866], ["O", 0.7362, 0.6511, 0.8189], ["O", 0.447, 0.6134, 0.3051], ["O", 0.2146, 0.4767, 0.0964], ["O", 0.7931, 0.1057, 0.5442], ["O", 0.6968, 0.6587, 0.4546], ["O", 0.9626, 0.2388, 0.6346], ["O", 0.2022, 0.678, 0.2476], ["Ta", 0.3216, 0.5709, 0.1962], ["O", 0.5816, 0.0234, 0.6339], ["O", 0.5947, 0.7553, 0.9944], ["Ta", 0.923, 0.9661, 0.1511], ["O", 0.0428, 0.0105, 0.0261], ["O", 0.654, 0.4283, 0.6598], ["O", 0.095, 0.752, 0.6941], ["O", 0.7117, 0.5277, 0.2184], ["O", 0.8464, 0.3507, 0.4415], ["O", 0.3606, 0.3797, 0.5082], ["O", 0.6599, 0.7507, 0.2639]]}, "structure_after_r2scan": {"lattice_angstrom": [[11.431, -0.172, 0.095], [-0.172, 11.413, 0.103], [0.095, 0.103, 11.607]], "sites_fractional": [["Ta", 0.6423, 0.0899, 0.493], ["O", 0.9271, 0.7629, 0.9092], ["O", 0.8909, 0.9128, 0.6934], ["O", 0.2441, 0.4562, 0.3075], ["Ta", 0.9911, 0.6758, 0.0302], ["Ta", 0.4026, 0.4813, 0.8005], ["O", 0.0872, 0.9879, 0.2475], ["Ta", 0.8459, 0.233, 0.3106], ["O", 0.1169, 0.8286, 0.4427], ["O", 0.601, 0.0595, 0.9565], ["O", 0.7847, 0.4369, 0.9385], ["Ta", 0.758, 0.7769, 0.9415], ["O", 0.2596, 0.5588, 0.7144], ["O", 0.6979, 0.1718, 0.3436], ["O", 0.4293, 0.3531, 0.7115], ["Ta", 0.4345, 0.7778, 0.9583], ["Ta", 0.6219, 0.0146, 0.8], ["O", 0.3069, 0.4016, 0.9107], ["Ta", 0.4393, 0.0902, 0.9941], ["O", 0.3781, 0.651, 0.8596], ["O", 0.0942, 0.2748, 0.9632], ["O", 0.5654, 0.2347, 0.5264], ["O", 0.9784, 0.1571, 0.3635], ["O", 0.8796, 0.8671, 0.2817], ["O", 0.8719, 0.3422, 0.191], ["Ta", 0.2069, 0.6935, 0.7971], ["O", 0.0333, 0.0174, 0.5693], ["O", 0.8142, 0.8942, 0.0517], ["Ta", 0.0049, 0.8535, 0.5895], ["Ta", 0.6169, 0.5978, 0.3268], ["Ta", 0.721, 0.4948, 0.8004], ["O", 0.2109, 0.0357, 0.8035], ["O", 0.7615, 0.102, 0.7683], ["O", 0.5023, 0.0312, 0.4012], ["Ta", 0.7633, 0.8064, 0.3902], ["Ta", 0.1483, 0.8296, 0.2867], ["O", 0.3389, 0.9856, 0.5926], ["Ta", 0.9247, 0.3904, 0.5756], ["O", 0.6608, 0.3697, 0.1194], ["O", 0.8931, 0.7799, 0.5004], ["Ta", 0.2225, 0.3364, 0.0445], ["O", 0.2603, 0.0709, 0.3899], ["O", 0.7103, 0.882, 0.828], ["O", 0.2801, 0.1593, 0.988], ["O", 0.8618, 0.4759, 0.6975], ["O", 0.3586, 0.6856, 0.0782], ["Ta", 0.8073, 0.4718, 0.1019], ["O", 0.3119, 0.7837, 0.6746], ["O", 0.4026, 0.931, 0.0262], ["O", 0.1839, 0.2387, 0.189], ["O", 0.0397, 0.7892, 0.1387], ["O", 0.5723, 0.4685, 0.4309], ["Ta", 0.9045, 0.0819, 0.6727], ["O", 0.2678, 0.8336, 0.8737], ["Ta", 0.2191, 0.4272, 0.4599], ["Ta", 0.3684, 0.9513, 0.4335], ["O", 0.476, 0.5667, 0.6331], ["O", 0.1172, 0.6401, 0.9268], ["O", 0.4985, 0.2657, 0.9583], ["O", 0.4717, 0.1487, 0.1486], ["O", 0.8095, 0.6458, 0.0543], ["O", 0.693, 0.9303, 0.4513], ["O", 0.3864, 0.4008, 0.1315], ["O", 0.4391, 0.0766, 0.8158], ["O", 0.3024, 0.8797, 0.2918], ["Ta", 0.1151, 0.1127, 0.916], ["O", 0.4844, 0.8704, 0.8108], ["Ta", 0.1405, 0.1529, 0.3219], ["Ta", 0.368, 0.6701, 0.5728], ["O", 0.0676, 0.4617, 0.5384], ["Ta", 0.526, 0.3845, 0.5683], ["O", 0.2581, 0.5996, 0.4838], ["Ta", 0.514, 0.305, 0.1064], ["O", 0.4261, 0.7919, 0.4738], ["O", 0.8649, 0.1013, 0.1854], ["O", 0.1585, 0.273, 0.4302], ["Ta", 0.3412, 0.9506, 0.753], ["O", 0.9715, 0.5188, 0.0889], ["O", 0.9958, 0.1129, 0.8103], ["O", 0.5573, 0.4938, 0.8573], ["O", 0.7397, 0.6522, 0.8208], ["O", 0.458, 0.5914, 0.2676], ["O", 0.1935, 0.4852, 0.093], ["O", 0.7971, 0.1142, 0.5468], ["O", 0.6999, 0.659, 0.4567], ["O", 0.9602, 0.2502, 0.6377], ["O", 0.1983, 0.6733, 0.2522], ["Ta", 0.3095, 0.5699, 0.1923], ["O", 0.5848, 0.0266, 0.6377], ["O", 0.5909, 0.7508, 0.9915], ["Ta", 0.9277, 0.9628, 0.1496], ["O", 0.0447, 0.0148, 0.0248], ["O", 0.6537, 0.4136, 0.6667], ["O", 0.0884, 0.7577, 0.6986], ["O", 0.7362, 0.5342, 0.2403], ["O", 0.8517, 0.35, 0.4353], ["O", 0.3603, 0.3819, 0.5119], ["O", 0.6549, 0.7578, 0.2732]]}, "notes_on_the_results": {"known_limit": "Against 12 measured cases on GaN and SiC, ten of this method's conduction edges were within about 0.8 eV, as often high as low. MgO's was about 3 eV too low, and that of an oxide of Al and Ti 1.5 eV too high. So a change in the barrier for electrons between insulators was no better than predicting none. "}, "run_times": ["r²SCAN and HSE06 on the channel's crystal in our DFT code (8 atoms): 8 s on 16 vCPUs (Intel Xeon).", "melt, quench and vibrations of the glass with PET-MAD, 6 runs (98 atoms): 900 to 1,981 s each on 4 vCPUs (AMD EPYC, Intel Xeon).", "r²SCAN relaxation of the glass in our DFT code, 6 runs (98 atoms): 135 to 507 s each on 16 vCPUs (AMD EPYC, Intel Xeon).", "levels of the glass in our DFT code, once with HSE06 and twice with dielectric-dependent PBE0, 6 runs (98 atoms): 205 to 414 s each on 16 vCPUs (AMD EPYC).", "melt and quench of the insulator on the channel with PET-MAD, 10 runs (271 atoms): 639 to 1,954 s each on 16 vCPUs (AMD EPYC, Intel Xeon).", "r²SCAN relaxation of the stack in our DFT code, 10 runs (367 atoms): 179 to 504 s each on 16 vCPUs (AMD EPYC, Intel Xeon)."]}